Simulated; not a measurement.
{"fragment": "COOH", "formula": "CHO2", "covered_by": "CO*, 8 in the cell, or 7.1 a nm²", "face": "Mo(110)", "about": "Part of a network of reactions for the thermal atomic layer deposition of Mo on itself. The slab was cut from the crystal at rev-vdW-DF2's lattice (a = 3.149 Å), and is 6.7 Å thick, with its lowest 50% of atoms held. In rev-vdW-DF2's tests of this slab with Cl, CO and an adatom, a finer k-mesh than the energies' moved an energy of adsorption by up to 0.03 eV (1.5%), a wider cell (where the site was the same) by 0.02 eV (0.8%), and more held layers by 0.02 eV (0.9%), where the percentages are of those energies' mean size. ", "method": "Plane-wave PAW DFT in our DFT code. rev-vdW-DF2 made the structures and vibrations, from starts that learned potentials proposed, and r²SCAN+rVV10, optB88-vdW and RPBE are single points on those structures. optB88-vdW is close kin to rev-vdW-DF2, so their agreement shows little. RPBE has no dispersion, so it binds large fragments too weakly, to the slab and to each other. A star marks what is adsorbed. Energies are electronic, with no zero-point energy unless they say so. PET-MAD ran with D3 dispersion. The slab is Mo64, with its lowest 32 atoms held, in a cell of 1.12 nm² by 22.5 Å, with a dipole correction. Its k-mesh is 2×2 shifted for structures and 3×3 for energies, which are extrapolated from a Gaussian smearing of 0.2 eV. Each energy had a search for lower electronic states. rev-vdW-DF2's also tested for a magnet, and the other methods have spin only where it found one. In a bond or a structure the slab's atoms are marked (s) and the layer's (l), and z is from the slab's highest atom under the layer alone. Atoms count as bonded within 1.22 times the sum of their covalent radii plus 0.1 Å, and hollows of different stacking aren't told apart. Wavenumbers are with the slab held still, so by the reduced mass the stretch of a bond to one of its atoms is too low, by up to about half where that atom is much the lighter. The layer is held still too, so the stretch of a heavy atom's bond to one of its light atoms can be several times too low. The layer's copies are spectators, and whatever the equation names is added to them. Every structure has that same count, which stay whole on the slab but are arranged anew, and its energy is taken against the layer alone, as its own search arranged it, which needn't be the lowest way. What is added can squeeze the spectators into the rest of a small cell, which can cost more than on a wide face at this coverage. Only a metal atom that is added, bare or in a complex, may bond to spectators, and not if one of its ligands is their like. Any other bond to one counts as another species, and so as another step. Whether such a layer would form, or last at a process's temperature, isn't tested here.", "the_layer_alone_in_rev-vdW-DF2": {"copies_by_their_bonds": {"C to 3 Mo": 8}}, "known_errors": ["Against 9 binding energies of H, O and small molecules on Ru, Rh and Ir, derived from measurements, the mean absolute error was 0.33 eV (29% of the mean size) in rev-vdW-DF2, 0.49 (43%) in r²SCAN+rVV10, 0.33 (29%) in optB88-vdW and 0.29 (25%) in RPBE. In rev-vdW-DF2, all of them were too strong. RPBE's error is mostly that of NH₃ and two alkanes, which it binds too weakly or not at all. In rev-vdW-DF2, 7 differences between them of over 0.2 eV (0.61 on average) were 25% off, and 100% had the right sign. So rev-vdW-DF2 missed our pass mark (0.2 eV and 25%, with differences under 50% off and 85% right in sign). Trends between faces are barely tested. No measured case had a halogen, a precursor or a large ligand, or was on Mo or a compound.", "That check is of clean faces. Among spectators only two values were checked, water's binding among O on Ru and CO's barrier to burning among O on Rh (with 0.44 of a layer, against the measured 0.5), and the mean absolute error was 0.18 eV (20% of the mean size) in rev-vdW-DF2, 0.33 (37%) in r²SCAN+rVV10, 0.18 (21%) in optB88-vdW and 0.27 (30%) in RPBE. These are too few for a pass.", "A lower arrangement may exist. A fragment that is no step's reactant has seldom had such a start.", "Of 161 random states and tops on covered faces, a search twice as long from another seed found one lower by over 0.1 eV for 29 (18%), by 1.12 eV at most, and only a higher one for 25. It found one for 1 of the 2 that had none.", "In 14 random cases with no spin in the narrower cells, VASP's r²SCAN+rVV10 gave the saddles' heights over their two ends within 0.008 eV of this program's on average (1.0% of their mean size), and 0.04 eV at worst."], "search": "The learned potential PET-MAD relaxed 72 starts, and then 32 changes to the lowest. Some were set aside, as it bonded to a spectator (14 starts); it broke up (3 starts). Another learned potential relaxed the lowest again. DFT relaxed 5 of the proposed structures.", "reaction": "2 H2O(g) + CH4(g) → COOH* + 3.5 H2(g)", "its_energy_eV": {"covered": {"rev-vdW-DF2": 0.65, "r²SCAN+rVV10": 0.76, "optB88-vdW": 0.41, "RPBE": 1.65, "range": "1.24 eV, 143% of their mean size (0.35 eV without RPBE)", "signs": "agree"}, "clean": {"rev-vdW-DF2": 0.56, "r²SCAN+rVV10": 0.6, "optB88-vdW": 0.51, "RPBE": 1.54}}, "rise_from_the_clean_face_eV": {"rev-vdW-DF2": 0.09, "r²SCAN+rVV10": 0.15, "optB88-vdW": -0.1, "RPBE": 0.11, "range": "0.25 eV, 222% of their mean size (0.25 eV without RPBE)", "signs": "differ"}, "in_rev-vdW-DF2": {"bonded": "O to 2 Mo; C to 2 Mo", "bonded_on_the_clean_face": "O to 3 Mo; C to 3 Mo", "bonds_to_the_slab_Å": {"O1–Mo(s)": [2.17, 2.19], "C2–Mo(s)": [2.16, 2.52]}, "own_bonds_Å": {"O1–C2": 1.34, "C2–O3": 1.31, "O3–H4": 0.99}, "bader_charge_e": -0.64, "bader_charges_e": {"O1": -1.1, "C2": 0.93, "O3": -1.09, "H4": 0.62}, "work_function_eV": {"the_layer_alone": 6.35, "with_it": 6.11}, "wavenumbers_cm-1": "81 187 252 284 356 490 695 729 1041 1278 1340 3294", "to_the_nearest_spectators_Å": ["H4–O(l) 1.76", "H4–O(l) 2.91", "C2–O(l) 3.13"], "structure_Å": "O1 0.00 0.00 1.59; C2 -0.40 -1.27 1.73; O3 -0.68 -1.55 2.98; H4 -0.94 -2.50 3.06; Mo(s) -1.37 0.18 -0.08; Mo(s) 1.35 0.08 -0.13; Mo(s) -0.45 -2.43 -0.09; O(l) -0.87 -4.23 2.69; O(l) -3.66 -2.98 2.13; O(l) 2.65 -1.83 2.16"}, "run_times": ["a search for a fragment's layers with the learned potential PET-MAD (104 atoms): 2,762 s on 16 vCPUs (AMD EPYC).", "anneals by molecular dynamics, and relaxations with a learned potential, and not DFT (80 atoms): 121 s on one shared H100.", "relaxations with a learned potential, and not DFT, 2 runs (80 to 84 atoms): 1 s each on one shared H100.", "rev-vdW-DF2 relaxation of a slab in our DFT code, 9 runs (80 to 84 atoms): 62 to 304 s each on 16 vCPUs (AMD EPYC).", "rev-vdW-DF2 single point on a slab in our DFT code, with a search for lower electronic states, 3 runs (80 to 84 atoms): 67 to 288 s each on 16 vCPUs (AMD EPYC, Intel Xeon).", "a search for a fragment's poses with the learned potential PET-MAD (68 atoms): 92 s on 16 vCPUs (AMD EPYC).", "a search for a fragment's poses among spectators with the learned potential PET-MAD (84 atoms): 464 s on 16 vCPUs (AMD EPYC).", "r²SCAN+rVV10 single point on a slab in our DFT code, with a search for lower electronic states, 2 runs (80 to 84 atoms): 118 to 299 s each on 16 vCPUs (AMD EPYC, Intel Xeon).", "optB88-vdW single point on a slab in our DFT code, with a search for lower electronic states, 2 runs (80 to 84 atoms): 43 to 175 s each on 16 vCPUs (AMD EPYC, Intel Xeon).", "RPBE single point on a slab in our DFT code, with a search for lower electronic states, 2 runs (80 to 84 atoms): 37 to 58 s each on 16 vCPUs (AMD EPYC, Intel Xeon).", "rev-vdW-DF2 force constants of an adsorbate by finite differences in our DFT code (84 atoms): 666 s on 16 vCPUs (AMD EPYC)."]}